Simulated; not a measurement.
{"material": "amorphous SiO₂/largely crystalline HfO₂ with an oxide layer of 75% Sn and 25% La", "family": "dipole layers between amorphous silica and largely crystalline hafnia", "design": {"dopant": "Sn", "codopant": "La", "share": 25}, "added_cations_1e14_per_cm2": {"La": 1.81, "Sn": 5.44}, "method": "Learned potentials made this structure. NEP89 quenched the two films, and PET-MAD relaxed them, and then, with every mass set to 25 u, melted the middle of the stack at 5000 K, held it at 3200 K for 4.5 ps, cooled it to 1400 K in 9 ps and then to 100 K, and relaxed it. r²SCAN at 500 eV (PAW, Γ point, dipole correction) then relaxed it for up to 12 steps, towards 0.12 eV/Å. Atoms tagged 0 stayed where the potentials put them, and those tagged 2 moved as one body. The undoped stacks' and crystalline oxides' values were calculated beforehand in the DFT code, with the same PAW files. A threshold shift is the vacuum step of a blank, which is the same stack with a layer of HfO₂, less this stack's.", "check_against_measurements": "This method missed its check: for six elements, differences between mean shifts were 0.32 V off, where 0.25 was allowed and predicting no change gives 0.44. That supports a large change's direction, and not its size. The other quantities are unchecked. No measured shift was compared for Sn.", "limits": "There is no silicon channel, gate metal or fixed charge, and the layer was put at the interface by hand. The potentials have no explicit long-range electrostatics. PET-MAD's energies favour large dipoles more than r²SCAN's do, so it probably exaggerates differences between layers. The slab's free faces can set its gap. The melt's height is fixed by an assumed volume for each oxide, which the added thickness mostly repeats.", "note": "This is one small glass. Its step scatters from glass to glass by 0.6 to 1.2 V, depending on the layer, so only the mean of many is a prediction. A state's shares are as the DFT code divides it among the atoms, and another division would give other shares.", "zero_of_the_shifts": "The blank only adds HfO₂ to HfO₂, which should shift nothing, yet its vacuum step lies 0.26 ± 0.05 V from that of the stack with no layer, for an unknown cause. So the zero of these shifts is unsure by about that much, and those from the blank were mostly more negative than the measured ones. This layer's mean shift is negative from the blank and positive from the stack with no layer, so the calculation doesn't show which way it moves a threshold.", "threshold_shift_of_all_cells_V": {"mean": -0.218, "standard_error": 0.074, "cells": 124, "mean_from_the_stack_with_no_layer": 0.048}, "r2SCAN": {"vacuum_step_hafnia_less_silica_eV": -0.369, "slab_gap_eV": 0.26, "highest_filled_state_shares": {"O": 0.95, "Si": 0.0, "Hf": 0.04, "Sn": 0.0, "La": 0.0}, "lowest_empty_state_shares": {"O": 0.55, "Si": 0.01, "Hf": 0.02, "Sn": 0.42, "La": 0.0}, "threshold_shift_V": -0.515, "largest_force_left_eV_per_angstrom": 0.675, "dopants": {"La": {"effective_coordination_number": 5.12, "oxygen_bond_angstrom": 2.412, "share_of_its_oxygens_on_Si": 0.45, "share_of_its_oxygens_on_Hf": 0.45}, "Sn": {"effective_coordination_number": 4.76, "oxygen_bond_angstrom": 2.028, "share_of_its_oxygens_on_Si": 0.29, "share_of_its_oxygens_on_Hf": 0.67}}, "Si_O_Si_bridges": 43, "oxygens_on_one_Si": 10, "O_O_bonds": 0}, "structure_from_the_learned_potentials": {"cell_angstrom": [10.5, 10.5, 29.0], "elements": "O Si O O O O Si O O O Si O O Si O O Si Si Si O O Si O O O Si Si O Si O O O Si O O Si Si O O Si O Si O Si O O O O Si Si O O Si O O Si O O Si O O O O O O O Si O O O Si O O O Hf O O O O O Hf O O Hf O O Hf O O O Hf O O O Hf O O O Hf O Hf O O O O O O O O O O O Hf O O Hf Hf Hf O O Hf O O Hf Hf Hf Hf Hf Hf Hf O O O Hf Hf Hf O O O O O O Hf O O Sn Sn Sn O O O O O O O Sn O O La Sn Sn O La O O O O", "tags": "01001000101100110111010010110011010010011000100000010010000101110110111111221222111211221221211221211122211212222211212222212122211111112111121211111111111111111111111", "positions_angstrom": [[7.891, 5.193, 6.193], [9.242, 2.003, 10.352], [6.822, 0.282, 7.922], [1.609, 0.13, 7.873], [1.78, 1.591, 10.156], [0.536, 1.276, 5.751], [8.693, 3.921, 6.857], [8.406, 7.182, 7.894], [2.136, 9.448, 10.335], [0.491, 7.145, 7.786], [8.951, 4.872, 9.903], [7.774, 1.801, 9.719], [2.058, 3.404, 5.243], [9.74, 7.282, 8.832], [10.062, 6.005, 9.777], [0.479, 9.102, 12.386], [4.563, 2.6, 8.131], [4.193, 7.182, 11.662], [3.93, 3.731, 10.725], [7.708, 5.802, 10.388], [5.439, 8.671, 7.626], [0.919, 8.489, 10.929], [3.94, 5.146, 5.104], [1.858, 6.798, 5.513], [5.138, 4.063, 11.723], [4.308, 0.776, 5.802], [6.575, 6.924, 10.071], [5.703, 6.189, 8.9], [6.03, 9.64, 8.776], [7.02, 7.79, 5.72], [3.884, 8.716, 12.094], [3.514, 0.701, 11.813], [7.302, 1.797, 8.188], [10.158, 8.52, 9.823], [4.41, 7.724, 5.358], [0.564, 7.515, 6.19], [10.021, 4.628, 16.257], [9.622, 7.086, 5.562], [4.414, 2.258, 5.054], [2.237, 1.742, 11.693], [1.305, 1.365, 12.919], [1.221, 1.483, 8.675], [6.127, 2.892, 8.229], [3.434, 6.524, 5.84], [3.654, 6.139, 12.788], [3.928, 3.719, 7.177], [5.436, 10.142, 5.445], [4.317, 1.161, 7.394], [8.194, 6.815, 6.313], [3.628, 3.622, 5.588], [8.135, 2.38, 6.904], [1.422, 7.073, 11.472], [0.884, 2.815, 6.172], [3.536, 6.479, 7.45], [10.128, 1.587, 9.029], [1.424, 10.497, 6.251], [8.848, 4.271, 8.417], [2.868, 0.084, 5.515], [5.616, 8.594, 6.009], [9.348, 3.598, 10.808], [0.703, 9.109, 5.932], [6.896, 8.503, 9.665], [2.728, 3.299, 11.765], [4.811, 10.059, 9.8], [10.112, 3.799, 6.083], [4.124, 2.496, 9.67], [4.076, 6.197, 8.938], [1.507, 2.741, 7.688], [5.811, 6.983, 11.514], [1.664, 9.064, 19.648], [3.619, 9.829, 10.914], [3.498, 4.874, 9.66], [1.426, 2.364, 18.666], [4.316, 2.672, 14.502], [10.104, 0.79, 22.417], [8.357, 10.174, 22.13], [10.028, 0.863, 20.296], [6.605, 9.852, 23.942], [8.356, 7.45, 21.938], [8.352, 2.201, 21.93], [8.869, 7.526, 16.739], [9.637, 3.624, 19.875], [6.415, 3.91, 16.715], [4.854, 8.705, 23.519], [10.274, 7.888, 18.103], [0.107, 0.075, 17.678], [1.353, 8.706, 23.522], [1.353, 4.928, 22.132], [7.362, 6.463, 17.811], [4.854, 10.175, 22.127], [8.353, 3.452, 23.516], [2.626, 10.443, 17.406], [8.355, 4.926, 22.13], [3.087, 6.533, 20.316], [8.363, 2.032, 19.825], [3.105, 2.159, 23.886], [3.109, 7.411, 23.895], [8.367, 9.472, 16.604], [6.604, 6.039, 22.421], [5.415, 0.15, 16.569], [9.384, 1.079, 16.435], [3.302, 0.776, 20.1], [4.852, 4.927, 22.131], [6.601, 7.411, 23.89], [6.603, 2.16, 23.884], [4.598, 5.95, 17.931], [1.613, 5.21, 18.63], [4.85, 7.452, 21.935], [7.966, 1.635, 17.904], [4.852, 2.201, 21.93], [10.1, 2.158, 23.889], [1.353, 10.176, 22.129], [3.104, 0.79, 22.415], [1.351, 7.454, 21.94], [3.368, 3.709, 20.206], [4.908, 7.042, 19.678], [8.355, 8.704, 23.521], [7.055, 9.68, 14.955], [3.103, 9.852, 23.942], [1.35, 2.203, 21.932], [4.852, 3.452, 23.516], [10.106, 9.851, 23.946], [10.101, 7.409, 23.898], [1.377, 3.731, 19.932], [10.103, 6.042, 22.424], [8.394, 5.285, 19.396], [1.352, 3.454, 23.518], [6.606, 0.789, 22.414], [3.103, 6.042, 22.423], [5.126, 2.834, 20.001], [2.257, 7.507, 17.537], [7.067, 7.514, 15.336], [6.524, 1.188, 20.338], [6.039, 5.759, 16.384], [1.194, 7.212, 19.501], [1.282, 0.454, 19.278], [6.603, 4.6, 23.944], [6.287, 5.227, 14.304], [5.08, 8.846, 19.033], [10.062, 6.173, 20.308], [4.882, 2.017, 18.198], [10.103, 4.599, 23.946], [1.166, 9.023, 16.665], [3.102, 4.6, 23.946], [1.072, 5.127, 15.833], [7.908, 6.352, 13.653], [10.101, 0.166, 13.188], [2.697, 5.643, 17.013], [8.995, 5.57, 15.342], [9.53, 5.195, 17.706], [9.862, 3.026, 16.139], [3.988, 5.508, 15.484], [0.146, 0.266, 15.094], [2.348, 8.858, 15.001], [8.406, 9.691, 13.578], [6.319, 1.974, 16.687], [10.429, 7.884, 15.465], [6.987, 3.698, 19.686], [3.589, 0.382, 14.597], [4.331, 0.027, 18.407], [4.587, 4.425, 13.667], [7.596, 1.224, 15.307], [1.457, 7.165, 13.79], [3.73, 7.298, 10.071], [5.399, 9.943, 13.981], [6.624, 6.197, 20.316], [9.397, 1.1, 11.622]]}, "structure_after_r2SCAN": {"cell_angstrom": [10.5, 10.5, 29.0], "elements": "O Si O O O O Si O O O Si O O Si O O Si Si Si O O Si O O O Si Si O Si O O O Si O O Si Si O O Si O Si O Si O O O O Si Si O O Si O O Si O O Si O O O O O O O Si O O O Si O O O Hf O O O O O Hf O O Hf O O Hf O O O Hf O O O Hf O O O Hf O Hf O O O O O O O O O O O Hf O O Hf Hf Hf O O Hf O O Hf Hf Hf Hf Hf Hf Hf O O O Hf Hf Hf O O O O O O Hf O O Sn Sn Sn O O O O O O O Sn O O La Sn Sn O La O O O O", "tags": "01001000101100110111010010110011010010011000100000010010000101110110111111221222111211221221211221211122211212222211212222212122211111112111121211111111111111111111111", "positions_angstrom": [[7.891, 5.193, 6.193], [9.218, 2.022, 10.364], [6.822, 0.282, 7.922], [1.609, 0.13, 7.873], [1.885, 1.751, 10.074], [0.536, 1.276, 5.751], [8.693, 3.921, 6.857], [8.406, 7.182, 7.894], [2.131, 9.598, 10.34], [0.491, 7.145, 7.786], [8.964, 4.882, 9.901], [7.766, 1.822, 9.717], [2.058, 3.404, 5.243], [9.74, 7.282, 8.832], [10.08, 6.016, 9.792], [0.367, 9.203, 12.301], [4.563, 2.6, 8.131], [4.194, 7.337, 11.554], [4.037, 3.839, 10.759], [7.738, 5.848, 10.423], [5.439, 8.671, 7.626], [0.931, 8.589, 10.876], [3.94, 5.146, 5.104], [1.858, 6.798, 5.513], [5.253, 4.25, 11.736], [4.308, 0.776, 5.802], [6.609, 6.956, 10.03], [5.73, 6.194, 8.895], [6.03, 9.64, 8.776], [7.02, 7.79, 5.72], [3.924, 8.846, 12.056], [3.575, 0.835, 11.751], [7.302, 1.797, 8.188], [10.158, 8.544, 9.796], [4.41, 7.724, 5.358], [0.564, 7.515, 6.19], [10.096, 5.564, 15.91], [9.622, 7.086, 5.562], [4.414, 2.258, 5.054], [2.302, 1.865, 11.598], [1.307, 1.474, 12.756], [1.221, 1.483, 8.675], [6.127, 2.892, 8.229], [3.434, 6.524, 5.84], [3.668, 6.313, 12.694], [3.928, 3.719, 7.177], [5.436, 10.142, 5.445], [4.317, 1.161, 7.394], [8.194, 6.815, 6.313], [3.628, 3.622, 5.588], [8.135, 2.38, 6.904], [1.532, 7.253, 11.492], [0.884, 2.815, 6.172], [3.536, 6.479, 7.45], [10.149, 1.537, 9.102], [1.424, 10.497, 6.251], [8.848, 4.271, 8.417], [2.868, 0.084, 5.515], [5.616, 8.594, 6.009], [9.357, 3.61, 10.809], [0.703, 9.109, 5.932], [6.938, 8.532, 9.64], [2.867, 3.37, 11.814], [4.831, 10.117, 9.78], [10.112, 3.799, 6.083], [4.219, 2.606, 9.707], [4.1, 6.243, 8.92], [1.507, 2.741, 7.688], [5.827, 7.113, 11.463], [1.846, 10.113, 19.002], [3.638, 9.954, 10.885], [3.52, 4.978, 9.729], [1.475, 3.377, 18.384], [4.938, 3.329, 14.641], [10.147, 1.906, 22.097], [8.4, 11.29, 21.81], [10.042, 1.923, 19.987], [6.648, 10.968, 23.622], [8.398, 8.566, 21.618], [8.395, 3.316, 21.611], [9.007, 8.48, 16.641], [9.653, 4.648, 19.5], [6.709, 4.861, 16.408], [4.897, 9.82, 23.2], [10.356, 8.932, 17.943], [0.229, 1.13, 17.409], [1.396, 9.822, 23.203], [1.396, 6.043, 21.813], [7.45, 7.378, 17.634], [4.896, 11.291, 21.808], [8.396, 4.567, 23.197], [2.832, 11.427, 16.843], [8.397, 6.041, 21.811], [3.144, 7.596, 20.013], [8.341, 3.058, 19.496], [3.148, 3.275, 23.567], [3.151, 8.526, 23.575], [8.403, 10.364, 16.476], [6.647, 7.155, 22.102], [5.575, 1.023, 16.324], [9.417, 2.036, 16.182], [3.348, 1.842, 19.756], [4.894, 6.042, 21.812], [6.644, 8.527, 23.57], [6.646, 3.275, 23.565], [4.672, 6.833, 17.802], [1.566, 6.233, 18.418], [4.893, 8.567, 21.615], [7.984, 2.605, 17.547], [4.894, 3.316, 21.611], [10.143, 3.274, 23.57], [1.396, 11.292, 21.81], [3.146, 1.906, 22.096], [1.393, 8.569, 21.621], [3.399, 4.758, 19.841], [4.983, 8.113, 19.461], [8.398, 9.819, 23.201], [6.979, 10.556, 14.981], [3.145, 10.968, 23.623], [1.393, 3.319, 21.613], [4.895, 4.567, 23.197], [10.148, 10.966, 23.626], [10.144, 8.524, 23.579], [1.395, 4.716, 19.706], [10.146, 7.157, 22.105], [8.419, 6.296, 19.177], [1.395, 4.569, 23.199], [6.648, 1.904, 22.095], [3.145, 7.157, 22.104], [5.14, 3.857, 19.644], [2.357, 8.36, 17.218], [6.957, 8.364, 15.374], [6.533, 2.225, 20.002], [6.078, 6.651, 16.31], [1.293, 8.235, 19.287], [1.276, 1.517, 19.062], [6.646, 5.715, 23.625], [6.423, 6.193, 14.074], [5.122, 9.872, 18.714], [10.11, 7.213, 19.998], [4.942, 3.014, 17.812], [10.146, 5.714, 23.627], [1.283, 9.962, 16.531], [3.145, 5.715, 23.627], [1.19, 5.96, 15.595], [7.81, 7.589, 13.718], [10.133, 0.289, 13.14], [2.795, 6.469, 16.89], [9.157, 6.529, 14.823], [9.574, 6.256, 17.278], [9.888, 3.977, 15.771], [4.116, 6.133, 15.389], [-0.001, 0.924, 14.925], [2.344, 9.68, 14.744], [8.362, 9.608, 13.52], [6.326, 2.95, 16.259], [10.515, 8.732, 15.342], [6.998, 4.726, 19.364], [3.632, 1.02, 14.452], [4.356, 1.048, 18.119], [4.889, 5.004, 13.605], [7.687, 1.998, 14.937], [1.66, 7.688, 13.837], [3.771, 7.432, 9.973], [5.413, 10.418, 13.879], [6.684, 7.249, 20.03], [9.276, 1.119, 11.642]]}, "run_times": ["melt and quench of 2 cells with the learned potential PET-MAD, 64 runs (167 atoms): 2,199 to 6,487 s each on 4 vCPUs (AMD EPYC, Intel Xeon).", "r²SCAN relaxation, 127 runs (167 atoms): 126 to 1,233 s each on 16 vCPUs (AMD EPYC, Intel Xeon).", "HSE06 single point, 4 runs (167 atoms): 661 to 1,401 s each on 16 vCPUs (AMD EPYC, Intel Xeon)."]}